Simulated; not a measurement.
{"formula": "VAs", "space_group": "P-6m2", "property": "plasma frequency and Fermi velocity", "method": {"name": "r²SCAN", "program": "The DFT code and BoltzTraP2 26.3.1", "known_error": "In our tests on 28 metals, its plasma frequencies missed the measured ones by 13% in the median and were mostly too high, most of all in the magnets Fe and FeSn, at 1.7 and 2.6 times the measured."}, "notes": ["BoltzTraP2 interpolated the bands from 3234 irreducible k-points. The sums over the Fermi surface are at 300 K, without spin–orbit coupling. The plasma frequency is Drude's, unscreened. All electrons are taken to have one mean free path λ, which isn't calculated. Correlations that make electrons heavier are left out."], "values": {"plasma_frequency_eV": 1.92, "rms_fermi_velocity_1e5_m_per_s": 2.65, "resistivity_times_mean_free_path_1e-16_ohm_m2": 39.6, "lowest_plasma_frequency_eV": 1.63, "highest_plasma_frequency_eV": 2.4, "resistivity_times_mean_free_path_along_best_axis_1e-16_ohm_m2": 29.1, "resistivity_times_mean_free_path_along_worst_axis_1e-16_ohm_m2": 48.2}, "structure": {"cell": {"a": 3.249, "c": 3.278}, "sites": [["V", "1a", 0, 0, 0], ["As", "1d", "1/3", "2/3", 0.5]], "relaxed_in": "r²SCAN", "starting_structure": "a calculated one from the Open Quantum Materials Database"}, "ground_state": {"method": "r²SCAN", "program": "dft", "energy_above_hull_meV_per_atom": 147, "magnetic_order": "none"}, "notes_on_the_results": {"notes": ["The plasma frequency is 1.63 eV in the ab plane and 2.40 along c, with a root mean square of 1.92. On their own k-mesh, these sums have 0.30 states per eV and atom at the Fermi level.", "The resistivity times λ is 48.2 × 10⁻¹⁶ Ω m² in the ab plane and 29.1 along c, with a harmonic mean of 39.6.", "The remaining notes are on the crystal's structure and ground state.", "The crystal lies 147 meV per atom above another structure of this formula, one from the Materials Project in space group Cmcm."]}, "run_times": {"this_property": ["r²SCAN single point with band energies, 7 runs (2 atoms, 12×12×12 k-mesh): from 9 s (bands at 484 k-points) to 24 s (bands at 3,234 k-points) on 4 vCPUs (Intel Xeon), summing to 87 s.", "BoltzTraP2, band interpolation and Boltzmann transport, 3 runs (2 atoms, 3 bands): from 3 s (192 irreducible k-points) to 15 s (1,200 irreducible k-points) on 4 vCPUs (AMD EPYC), summing to 22 s.", "BoltzTraP2, band interpolation and Boltzmann transport (2 atoms, 3 bands, 3,234 irreducible k-points): 85 s on 32 vCPUs (AMD EPYC).", "Together these used 53 vCPU-minutes."]}}